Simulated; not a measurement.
{"reaction": "Rh(dmap)3 + H2 → RhH(dmap)2 + Hdmap", "what": "Exchange of dmap in tris(1-dimethylamino-2-propoxo)rhodium with H2, in the gas", "ligands": {"dmap": "1-dimethylamino-2-propoxo"}, "about": "Each species is calculated as one uncharged molecule in vacuum, in its lowest form found, whatever its form in a real solid, liquid or vapour. Molecules are chosen to fill series, and some have never been made.", "series": ["Exchange of X in RhX3 with H2, in the gas"], "method": {"program": "The DFT code, in Gaussian basis sets, with all electrons and scalar relativity (X2C).", "structures": "Shapes, conformers and spins were searched with the learned potential OrbMol-v2. The lowest few of each spin were then relaxed in PBE0-D3(BJ), which also gave the harmonic vibrations. That used x2c-TZVPPall on C and H, and the energies' basis on other atoms.", "energies": "Single points on those structures, each with a search for lower electronic states, in x2c-TZVPPall (quadruple zeta from K on) with added diffuse functions, and with no counterpoise correction. Open shells are unrestricted, and so is a singlet where that lowers it. Each species has the spin that is lowest in ωB97M-V, which is the main method. ωB97M(2) is a double hybrid. Its second-order term can fail badly for a partly filled d shell, above all in the first row.", "thermal_terms": "An ideal gas at 1 bar, of rigid rotors with PBE0-D3(BJ)'s unscaled harmonic vibrations. The entropy of modes under about 100 cm⁻¹ is damped by Grimme's formula. Only one conformer counts, so entropies and free energies of floppy molecules are rough. All the methods share these terms, and the spin–orbit shift.", "charges_and_bond_orders": "Intrinsic charges and spin populations come from the DFT code's own form of intrinsic atomic orbitals, and bond orders are Wiberg–Mayer indices in similar orbitals.", "spin_orbit_coupling": "Its shift is that of self-consistent two-component PBE0, in a triple-zeta basis with spin–orbit core potentials on heavy atoms. A light degenerate radical has its first-order lowering instead, and a free F, Cl or Br atom has its hydride's shift plus that lowering (an atom's from the DFT code's built-in PBE atom)."}, "check_against_measurements": "This reaction counts as unchecked, as the check had too few cases like it. On 30 measured exchange enthalpies (nearly all the mean, per ligand, of replacing all of a centre's halides, methyls or hydrides with HF or water), ωB97M-V is off by a mean of 5 kJ/mol (11%), and passes the marks that were set beforehand.", "check_of_the_search": "Of 139 random reactions that were searched again, with 2.5 times the effort and other random starts, 0 of 263 species and 2 of 32 saddles came out over 4 kJ/mol lower. The largest fall in a barrier was 41 kJ/mol (13%). The reaction enthalpies moved by a mean of 0.1 kJ/mol (0.04%). That leaves out 1 whose repeat hadn't ended.", "products_less_reactants": {"enthalpy_at_298_K_kJ_per_mol": {"ωB97M-V": -16.0, "PBE0-D3(BJ)": -31.7, "r²SCAN-D4": -8.4, "ωB97M(2)": -5.4}, "agreement": "The 4 values agree on its sign. They span 26 kJ/mol, or 165% of ωB97M-V's.", "its_parts_kJ_per_mol": {"ωB97M-V electronic energy": -26.4, "spin–orbit shift": 0.6, "PBE0-D3(BJ) zero-point energy": 13.2, "heating to 298 K": -3.4}, "PBE0-D3(BJ)_entropy_at_298_K_J_per_mol_K": 124, "ωB97M-V_Gibbs_energy_at_1_bar_kJ_per_mol": {"298 K": -53, "500 K": -76, "700 K": -98}, "D3(BJ)_dispersion's_part_of_PBE0's_value_kJ_per_mol": 48.1}, "barrier": {"path": "One step, in the reactant's spin, in which one molecule of the co-reactant binds to the centre, and passes a hydrogen to the leaving ligand's donor atom. No other mechanism was searched, and one may be faster. Oxidative addition followed by reductive elimination, a common path on a centre with d electrons to spare, wasn't searched.", "search": "It's the lowest found in 32 tries with the learned potential OrbMol-v2, refined in PBE0-D3(BJ). Only the potential's own saddle, which lies close by, was followed downhill to both sides.", "check_against_measurements": "This kind of step is unchecked, as the check had no such case. A check on 9 measured activation energies (of β-hydride elimination from alkyls of B, Al and Ga, and of the decay of SiH4, Si2H6 and GeH4) missed its marks, as only 5 gave a saddle in PBE0. With ωB97M-V added for such saddles, 9 of the same cases give one, and ωB97M-V is off by a mean of 10 kJ/mol (6.3%), and most on Si2H6, whose saddle lies under its products. Its changes between like molecules are 83% off, and too few are clear for a verdict.", "from_the_separate_reactants_to_the_saddle_without_tunnelling": {"enthalpy_at_298_K_kJ_per_mol": {"ωB97M-V": 77.2, "PBE0-D3(BJ)": 59.1, "r²SCAN-D4": 62.2, "ωB97M(2)": 80.2}, "agreement": "The 4 values agree on its sign. They span 21 kJ/mol, or 27% of ωB97M-V's.", "its_parts_kJ_per_mol": {"ωB97M-V electronic energy": 75.6, "spin–orbit shift": 0.2, "PBE0-D3(BJ) zero-point energy": 6.8, "heating to 298 K": -5.5}, "PBE0-D3(BJ)_entropy_at_298_K_J_per_mol_K": -95, "ωB97M-V_Gibbs_energy_at_1_bar_kJ_per_mol": {"298 K": 105, "500 K": 128, "700 K": 152}, "D3(BJ)_dispersion's_part_of_PBE0's_value_kJ_per_mol": 4.4}, "saddle_in_PBE0-D3(BJ)": {"imaginary_wavenumber_cm⁻¹": 1138, "breaking": [{"bond": "H–H", "length_Å": 1.015, "order": 0.45}, {"bond": "Rh–O", "length_Å": 2.106, "order": 0.36}], "forming": [{"bond": "O–H", "length_Å": 1.338, "order": 0.33}, {"bond": "Rh–H", "length_Å": 1.725, "order": 0.32}], "moving_hydrogen's_intrinsic_charge_e": 0.2, "centre's_intrinsic_charge_e": 0.97, "atoms_Å": "Rh 0.000 0.000 0.000; O 1.344 -1.415 -0.791; C 2.640 -0.885 -0.736; C 3.574 -1.684 -1.621; C 2.595 0.569 -1.156; N 1.635 1.337 -0.332; C 2.277 1.728 0.930; C 1.270 2.553 -1.064; H 2.993 -0.944 0.304; H 3.551 -2.733 -1.326; H 3.261 -1.618 -2.665; H 4.603 -1.326 -1.540; H 2.253 0.617 -2.193; H 3.582 1.042 -1.103; H 2.560 0.843 1.492; H 3.151 2.354 0.718; H 1.567 2.283 1.537; H 2.172 3.109 -1.344; H 0.649 3.181 -0.434; H 0.711 2.285 -1.959; O 0.450 -0.101 1.940; C -0.090 -1.270 2.459; C -0.101 -1.237 3.976; C -1.496 -1.423 1.913; N -1.442 -1.457 0.430; C -1.030 -2.786 -0.035; C -2.769 -1.164 -0.124; H 0.511 -2.148 2.152; H -0.799 -0.478 4.328; H 0.896 -0.990 4.343; H -0.391 -2.206 4.390; H -2.049 -0.528 2.200; H -2.010 -2.322 2.276; H -0.961 -2.783 -1.121; H -1.774 -3.527 0.278; H -0.056 -3.044 0.366; H -2.731 -1.261 -1.208; H -3.498 -1.876 0.277; H -3.032 -0.143 0.137; O -1.502 1.273 0.352; C -1.450 2.495 0.992; C -1.890 3.602 0.030; C -2.404 2.548 2.188; N -2.052 1.756 3.345; C -0.832 2.222 3.962; C -3.139 1.746 4.293; H -0.437 2.729 1.356; H -1.347 3.532 -0.912; H -1.743 4.600 0.451; H -2.951 3.481 -0.203; H -3.376 2.202 1.823; H -2.531 3.610 2.483; H -0.862 3.306 4.179; H 0.018 1.998 3.320; H -0.673 1.697 4.905; H -3.380 2.753 4.683; H -4.040 1.347 3.821; H -2.888 1.109 5.143; H -0.281 -0.056 -1.701; H 0.485 -0.699 -1.527"}}, "rates": {"method": "Transition-state theory for this one path, with no tunnelling or recrossing, for a free precursor molecule in 100 Pa of the co-reactant. It's capped where the step or its reverse would outrun the collisions of hard spheres 5 Å across. Oxidative addition followed by reductive elimination, a common path on a centre with d electrons to spare, wasn't searched. It's the forward rate alone, in the high-pressure limit, so a small molecule at a reactor's pressure can be far slower, and a surface far faster. The rates aren't checked against measurements, and an error of 10 kJ/mol changes one 8-fold at 300 °C. The methods share their entropies, whose error can be tenfold too, and isn't in the spread.", "200 °C": {"log10_of_the_rate_per_s": {"ωB97M-V": -3.8, "PBE0-D3(BJ)": -1.8, "r²SCAN-D4": -2.1, "ωB97M(2)": -4.1}, "spread_across_methods_in_powers_of_ten": 2.3, "in_ωB97M-V": {"set_by": "the saddle", "ΔH_kJ_per_mol": 74, "log10_of_the_prefactor_of_exp(−ΔH/RT)_per_s": 4.4}}, "300 °C": {"log10_of_the_rate_per_s": {"ωB97M-V": -2.4, "PBE0-D3(BJ)": -0.7, "r²SCAN-D4": -1.0, "ωB97M(2)": -2.6}, "spread_across_methods_in_powers_of_ten": 1.9, "in_ωB97M-V": {"set_by": "the saddle", "ΔH_kJ_per_mol": 73, "log10_of_the_prefactor_of_exp(−ΔH/RT)_per_s": 4.3}}, "400 °C": {"log10_of_the_rate_per_s": {"ωB97M-V": -1.4, "PBE0-D3(BJ)": 0.0, "r²SCAN-D4": -0.2, "ωB97M(2)": -1.6}, "spread_across_methods_in_powers_of_ten": 1.6, "in_ωB97M-V": {"set_by": "the saddle", "ΔH_kJ_per_mol": 73, "log10_of_the_prefactor_of_exp(−ΔH/RT)_per_s": 4.3}}}, "species": [{"species": "Rh(dmap)3", "name": "tris(1-dimethylamino-2-propoxo)rhodium", "formula": "C15H36N3O3Rh", "spin": "singlet", "spins_tried": ["singlet", "triplet", "quintet"], "starts_relaxed": {"by the learned potential": 46, "by DFT, until clearly higher": 6}, "in_PBE0-D3(BJ)": {"bonds_to_the_centre": [{"ligand": "dmap", "count": 3, "binds": "by 2 of its 2 possible donor atoms", "distances_Å": {"Rh–O": 1.968, "Rh–N": 2.247}, "sum_of_those_bonds'_orders": 0.86, "ligand's_intrinsic_charge_e": -0.34}], "angles_degrees": {"N–Rh–N": [101], "N–Rh–O": [82, 86, 87, 171], "O–Rh–O": [90]}, "centre's_charge_e": {"intrinsic": 1.02, "Bader": 1.24}, "dipole_moment_D": 6.91, "highest_filled_level_eV": -5.04, "orbital_gap_eV": 4.6, "zero_point_energy_kJ_per_mol": 1372.1, "entropy_at_298_K_J_per_mol_K": 677, "strongest_harmonic_infrared_bands_[cm⁻¹,km/mol]": [[656, 183], [1185, 159], [3019, 511], [3039, 139], [3112, 139]], "atoms_Å": "Rh 0.000 0.000 0.000; O -1.247 1.374 -0.656; C -0.606 2.178 -1.582; C -1.532 3.298 -2.016; C 0.643 2.729 -0.920; N 1.499 1.617 -0.433; C 2.302 2.102 0.685; C 2.416 1.234 -1.512; H -0.313 1.598 -2.471; H -1.064 3.938 -2.768; H -2.440 2.871 -2.442; H -1.817 3.914 -1.159; H 0.324 3.314 -0.055; H 1.234 3.383 -1.574; H 2.941 1.308 1.065; H 1.653 2.446 1.487; H 2.937 2.942 0.373; H 3.028 2.096 -1.803; H 1.845 0.855 -2.354; H 3.077 0.438 -1.171; O -1.494 -1.270 0.170; C -2.469 -0.731 0.990; C -3.578 -1.745 1.203; C -1.808 -0.363 2.304; N -0.676 0.570 2.066; C -1.192 1.942 2.110; C 0.288 0.419 3.151; H -2.903 0.176 0.540; H -3.185 -2.648 1.678; H -4.000 -2.026 0.238; H -4.378 -1.340 1.827; H -2.498 0.081 3.032; H -1.403 -1.281 2.736; H -0.375 2.649 1.971; H -1.657 2.133 3.085; H -1.901 2.088 1.302; H -0.177 0.649 4.119; H 0.654 -0.604 3.184; H 1.131 1.091 3.004; O 0.299 -0.604 -1.848; C 0.510 -1.972 -1.861; C 0.839 -2.425 -3.270; C 1.657 -2.264 -0.912; N 1.348 -1.742 0.444; C 2.604 -1.458 1.131; C 0.651 -2.791 1.196; H -0.386 -2.511 -1.516; H 0.020 -2.156 -3.936; H 1.745 -1.930 -3.630; H 0.987 -3.507 -3.320; H 2.535 -1.734 -1.286; H 1.906 -3.330 -0.842; H 2.410 -1.072 2.130; H 3.175 -0.721 0.573; H 3.212 -2.368 1.222; H -0.295 -3.014 0.714; H 0.439 -2.444 2.206; H 1.284 -3.685 1.259"}}, {"species": "H2", "name": "hydrogen", "formula": "H2", "smiles": "[H][H]", "spin": "singlet"}, {"species": "RhH(dmap)2", "name": "bis(1-dimethylamino-2-propoxo)hydridorhodium", "formula": "C10H25N2O2Rh", "spin": "singlet", "spins_tried": ["singlet", "triplet", "quintet"], "starts_relaxed": {"by the learned potential": 46, "by DFT, until clearly higher": 5}, "in_PBE0-D3(BJ)": {"bonds_to_the_centre": [{"ligand": "H", "count": 1, "distances_Å": {"Rh–H": 1.496}, "bond_order": 0.88, "relaxed_force_constant_N_per_m": 316, "ligand's_intrinsic_charge_e": -0.03}, {"ligand": "dmap", "count": 2, "binds": "by 2 of its 2 possible donor atoms", "distances_Å": {"Rh–O": 2.002, "Rh–N": 2.079}, "sum_of_those_bonds'_orders": 0.86, "ligand's_intrinsic_charge_e": -0.36}], "angles_degrees": {"H–Rh–N": [91], "H–Rh–O": [94], "N–Rh–N": [178], "N–Rh–O": [85, 95], "O–Rh–O": [172]}, "centre's_charge_e": {"intrinsic": 0.75, "Bader": 0.93}, "dipole_moment_D": 0.01, "highest_filled_level_eV": -4.88, "orbital_gap_eV": 4.22, "zero_point_energy_kJ_per_mol": 932.0, "entropy_at_298_K_J_per_mol_K": 553, "strongest_harmonic_infrared_bands_[cm⁻¹,km/mol]": [[642, 152], [969, 120], [1178, 176], [2885, 186], [3019, 348]], "atoms_Å": "Rh 0.000 0.000 0.000; H -0.660 0.357 -1.294; O -1.643 0.323 1.097; C -1.884 1.680 1.217; C -2.836 1.957 2.366; C -0.558 2.395 1.435; N 0.406 2.003 0.378; C 1.788 2.144 0.845; C 0.229 2.828 -0.821; H -2.345 2.085 0.294; H -2.401 1.607 3.306; H -3.767 1.413 2.204; H -3.068 3.021 2.458; H -0.650 3.488 1.468; H -0.152 2.053 2.390; H 2.011 3.191 1.082; H 1.930 1.541 1.741; H 2.458 1.776 0.070; H 0.473 3.874 -0.599; H 0.885 2.455 -1.605; H -0.803 2.766 -1.160; O 1.773 -0.393 -0.843; C 1.726 -1.594 -1.527; C 3.126 -2.114 -1.797; C 0.932 -2.597 -0.702; N -0.381 -2.017 -0.330; C -1.361 -2.216 -1.402; C -0.899 -2.625 0.898; H 1.218 -1.475 -2.505; H 3.686 -1.369 -2.364; H 3.651 -2.283 -0.853; H 3.114 -3.046 -2.367; H 0.783 -3.560 -1.207; H 1.485 -2.774 0.224; H -0.977 -1.803 -2.332; H -1.562 -3.286 -1.536; H -2.282 -1.700 -1.137; H -1.074 -3.698 0.754; H -1.822 -2.121 1.177; H -0.175 -2.490 1.702"}}, {"species": "Hdmap", "name": "1-dimethylamino-2-propanol", "formula": "C5H13NO", "smiles": "C[C@H](O)CN(C)C", "spin": "singlet"}], "run_times": ["search over shapes, conformers and spins, with the learned potential OrbMol-v2, 4 runs (2 to 58 atoms): 10 to 968 s each on 4 vCPUs (AMD EPYC).", "PBE0-D3(BJ) relaxations and vibrations, in the DFT code (58 atoms): 2,010 s on 32 vCPUs (AMD EPYC).", "single points in four functionals, with PBE0's charges and bond orders, in the DFT code, 2 runs (58 to 60 atoms): 1,083 to 1,542 s each on 32 vCPUs (AMD EPYC, Intel Xeon).", "PBE0-D3(BJ) relaxations and vibrations, in the DFT code (2 atoms): 3 s on 4 vCPUs (AMD EPYC).", "single points in four functionals, with PBE0's charges and bond orders, in the DFT code (2 atoms): 10 s on 4 vCPUs (AMD EPYC).", "PBE0-D3(BJ) relaxations and vibrations, in the DFT code (40 atoms): 1,232 s on 16 vCPUs (AMD EPYC).", "single points in four functionals, with PBE0's charges and bond orders, in the DFT code (40 atoms): 663 s on 16 vCPUs (AMD EPYC).", "PBE0-D3(BJ) relaxations and vibrations, in the DFT code (20 atoms): 37 s on 8 vCPUs (AMD EPYC).", "single points in four functionals, with PBE0's charges and bond orders, in the DFT code (20 atoms): 79 s on 8 vCPUs (AMD EPYC).", "PBE0 single points without and with spin–orbit coupling, in the DFT code, 2 runs (40 to 58 atoms): 69 to 144 s each on 16 vCPUs (AMD EPYC).", "PBE0 single points without and with spin–orbit coupling, in the DFT code, 2 runs (2 to 20 atoms): 3 to 7 s each on 4 vCPUs (AMD EPYC).", "search for the saddle point, with the learned potential OrbMol-v2 (60 atoms): 3,554 s on 4 vCPUs (AMD EPYC).", "PBE0-D3(BJ) saddle search and vibrations, in the DFT code (60 atoms): 1,066 s on 32 vCPUs (AMD EPYC).", "PBE0 single points without and with spin–orbit coupling, in the DFT code (60 atoms): 87 s on 32 vCPUs (Intel Xeon)."]}